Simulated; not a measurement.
{"formula": "La2Au4Ge3Sb", "space_group": "P-4m2", "property": "plasma frequency and Fermi velocity", "method": {"name": "r²SCAN", "program": "The DFT code and BoltzTraP2 26.3.1", "known_error": "In our tests on 28 metals, its plasma frequencies missed the measured ones by 13% in the median and were mostly too high, most of all in the magnets Fe and FeSn, at 1.7 and 2.6 times the measured."}, "notes": ["BoltzTraP2 interpolated the bands from 1536 irreducible k-points. The sums over the Fermi surface are at 300 K, without spin–orbit coupling. The plasma frequency is Drude's, unscreened. All electrons are taken to have one mean free path λ, which isn't calculated. Correlations that make electrons heavier are left out."], "structure": {"cell": {"a": 4.494, "c": 10.965}, "sites": [["La", "2g", 0, 0.5, 0.2305], ["Au", "1a", 0, 0, 0], ["Au", "1b", 0.5, 0.5, 0], ["Au", "2g", 0, 0.5, 0.6476], ["Ge", "1c", 0.5, 0.5, 0.5], ["Ge", "2g", 0, 0.5, 0.8741], ["Sb", "1d", 0, 0, 0.5]], "relaxed_in": "r²SCAN", "starting_structure": "a calculated one from the Alexandria database"}, "values": {"plasma_frequency_eV": 3.45, "rms_fermi_velocity_1e5_m_per_s": 4.74, "resistivity_times_mean_free_path_1e-16_ohm_m2": 21.5, "lowest_plasma_frequency_eV": 2.75, "highest_plasma_frequency_eV": 3.75, "resistivity_times_mean_free_path_along_best_axis_1e-16_ohm_m2": 18.3, "resistivity_times_mean_free_path_along_worst_axis_1e-16_ohm_m2": 33.5}, "ground_state": {"method": "r²SCAN", "program": "dft", "energy_above_hull_meV_per_atom": 54, "magnetic_order": "none"}, "notes_on_the_results": {"notes": ["The plasma frequency is 3.75 eV in the ab plane and 2.75 along c, with a root mean square of 3.45. On their own k-mesh, these sums have 0.45 states per eV and atom at the Fermi level.", "The resistivity times λ is 18.3 × 10⁻¹⁶ Ω m² in the ab plane and 33.5 along c, with a harmonic mean of 21.5."]}, "run_times": {"this_property": ["r²SCAN single point with band energies (10 atoms, 196 k-points, bands at 50 k-points): 27 s on 4 vCPUs (AMD EPYC).", "r²SCAN single point with band energies, 9 runs (10 atoms, 196 k-points): from 9 s (bands at 105 k-points) to 44 s (bands at 768 k-points) on 16 vCPUs (AMD EPYC), summing to 4.7 min.", "BoltzTraP2, band interpolation and Boltzmann transport, 5 runs (10 atoms): from 3 s (6 bands, 50 irreducible k-points) to 16 s (6 bands, 1,536 irreducible k-points) on 4 vCPUs (AMD EPYC), summing to 34 s.", "Together these used 79 vCPU-minutes."]}}